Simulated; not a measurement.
{"formula": "PdAu2Ga3", "space_group": "Pmc2_1", "property": "electric field gradients and quadrupole couplings", "method": {"name": "r²SCAN", "program": "our DFT code", "known_error": "These runs use's own PAW data, which differ from the ground state's."}, "notes": ["The gradients are for atoms at rest. Vzz is the tensor's principal value of largest size. A coupling is the size of eQVzz/h, for the isotope's tabulated quadrupole moment Q (Stone, IAEA, INDC(NDS)-0833, 2021). A site's number counts its element's sites in the structure's order.", "Spin–orbit coupling is left out, which can move the gradients at and beside Au. In our tests it moved some heavy elements' by next to nothing, and Bi's in Bi₂Se₃ by over half."], "caution": "Some of these results are doubtful; see the notes after them.", "structure": {"cell": {"a": 3.702, "b": 9.278, "c": 5.856}, "sites": [["Pd", "2a", 0, 0.1058, 0], ["Au", "2a", 0, 0.208, 0.4891], ["Au", "2b", 0.5, 0.4582, 0.507], ["Ga", "2a", 0, 0.3746, 0.8374], ["Ga", "2b", 0.5, 0.0521, 0.6961], ["Ga", "2b", 0.5, 0.2711, 0.1698]], "relaxed_in": "r²SCAN", "starting_structure": "a calculated one from the Alexandria database"}, "values": {"sites": {"Pd": {"Vzz_1e21_V_per_m2": -3.06, "asymmetry": 0.49, "isotope": "105Pd", "quadrupole_coupling_size_MHz": 48.9, "highest_NQR_line_MHz": 14.1}, "Au1": {"Vzz_1e21_V_per_m2": 7.74, "asymmetry": 0.98, "isotope": "197Au", "quadrupole_coupling_size_MHz": 102, "highest_NQR_line_MHz": 58.8}, "Au2": {"Vzz_1e21_V_per_m2": -9.81, "asymmetry": 0.76, "Vzz_axis": "at 56° to its shortest bond (to Ga)", "isotope": "197Au", "quadrupole_coupling_size_MHz": 130, "highest_NQR_line_MHz": 70.8}, "Ga1": {"Vzz_1e21_V_per_m2": -3.15, "asymmetry": 0.28, "isotope": "69Ga", "quadrupole_coupling_size_MHz": 13.0, "highest_NQR_line_MHz": 6.61}, "Ga2": {"Vzz_1e21_V_per_m2": 6.98, "asymmetry": 0.73, "isotope": "69Ga", "quadrupole_coupling_size_MHz": 28.9, "highest_NQR_line_MHz": 15.7}, "Ga3": {"Vzz_1e21_V_per_m2": -2.31, "asymmetry": 0.85, "isotope": "69Ga", "quadrupole_coupling_size_MHz": 9.56, "highest_NQR_line_MHz": 5.33}}}, "ground_state": {"method": "r²SCAN", "program": "our DFT code", "energy_above_hull_meV_per_atom": 30, "magnetic_order": "none"}, "notes_on_the_results": {"notes": ["By Löwdin's projections in our DFT code, Au1's d orbitals hold 9.60 electrons, and dxy + dx²−y² − (dxz + dyz)/2 − dz² is +0.01, with z along the axis of Vzz; Au2's d orbitals hold 9.57 electrons, and dxy + dx²−y² − (dxz + dyz)/2 − dz² is +0.03, with z along the axis of Vzz. These counts move charge from anions to cations, so they compare only between sites with like neighbours, and to about 0.03 electron. A positive imbalance makes Vzz more positive, but uneven p orbitals, which aren't counted, often outweigh it.", "The gradient at Pd is what is left of large parts that cancel. In our repeats of gradients over 0.3 × 10²¹ V/m² that passed our other checks, our DFT code's and VASP's sizes differed by over a quarter at 3 of 36 sites of Pd.", "The gradient at Au1 and Au2 is less sure than the known error says. Those of linear gold(I) were 11 to 38% too small, and those of square-planar gold(III) up to 1.9 mm/s off, most of all where the measured one is near zero.", "At Pd, Ga1, Ga2 and Ga3, a coarser mesh of k-points may change the gradient by up to a quarter, or by 0.04 × 10²¹ V/m² where it is small.", "Where the asymmetry is near 1, Vzz's sign and axis say little."]}, "run_times": {"this_property": ["Our DFT code, r²SCAN single point with electric field gradients (12 atoms, 972 k-points): 2.9 min on 4 vCPUs (Intel Xeon).", "Our DFT code, r²SCAN single point with electric field gradients on a coarser k-mesh as a check (12 atoms, 432 k-points): 39 s on 4 vCPUs (Intel Xeon).", "Our DFT code, r²SCAN single point (12 atoms, 432 k-points): 98 s on 4 vCPUs (AMD EPYC).", "Together these used 21 vCPU-minutes."]}}